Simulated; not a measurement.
{"formula": "CaLaPt4Sn2", "space_group": "P-6m2", "property": "relaxed structure and formation energy", "method": {"name": "r²SCAN", "program": "our DFT code", "known_error": "On alloys and other crystals with few anions or none in our tests, it missed measured formation enthalpies by 0.05 eV per atom and volumes by 1.5% on average. Its competing phases and elements may have used any of our builds. Put on one zero, their energies agreed within 0.13 meV per atom in nine of ten, but about one magnetic run in fifty ended in another state."}, "notes": ["A learned potential took the relaxation's first steps, and DFT finished it. No distortion of lower symmetry was looked for, except any that an order of spins or orbitals brings, so the crystal may be unstable against one.", "The values with spin–orbit coupling rest on a further run, with no atom moved. All the others leave it out. In our tests on six compounds, our DFT code and VASP differed by 0.01 eV per atom on average in the coupling's effect on the formation energy.", "The hull is built from a list of measured and predicted phases of these elements, in the same method. Most of those were relaxed by a learned potential and then loosely by DFT, which in a few left the potential's cell as it was.", "In our tests the cohesive energies of 22 transition metals missed by 0.4 eV per atom on average, and a compound carries its elements' errors in proportion.", "The states at the Fermi level are averaged over about 0.1 eV.", "A label such as Pt1 counts that element's sites, in the structure's order.", "Our list of phases has no other structure of this formula, so none was compared.", "r²SCAN puts grey tin, the reference for Sn, about 0.1 eV per atom too far below white tin, the metal (against the real difference in Mehl et al., arXiv:2010.07168). So a metal's formation energy can be about 0.1 eV too high for each Sn atom, as our fit to measured intermetallics also finds, with a wide scatter. That changes its energy above the hull only where elemental Sn is a competing phase."], "structure": {"cell": {"a": 4.573, "c": 9.397}, "sites": [["Ca", "1a", 0, 0, 0], ["La", "1d", "1/3", "2/3", 0.5], ["Pt", "2g", 0, 0, 0.3252], ["Pt", "2h", "1/3", "2/3", 0.1654], ["Sn", "2i", "2/3", "1/3", 0.2367]], "relaxed_in": "r²SCAN", "before_relaxation": {"source": "a calculated one from the Open Quantum Materials Database", "space_group": "P-6m2", "cell": {"a": 4.615, "c": 9.334}, "sites": [["Ca", "1a", 0, 0, 0], ["La", "1d", "1/3", "2/3", 0.5], ["Pt", "2g", 0, 0, 0.3311], ["Pt", "2h", "1/3", "2/3", 0.1622], ["Sn", "2i", "2/3", "1/3", 0.2374]]}}, "values": {"formation_energy_eV_per_atom": -0.916, "energy_above_hull_meV_per_atom": 87, "cohesive_energy_eV_per_atom": 5.32, "band_gap_eV": 0.0, "states_at_fermi_level_per_eV_per_atom": 0.53, "unenhanced_sommerfeld_coefficient_mJ_per_K2_per_mol_of_atoms": 1.26, "density_g_per_cm3": 11.68, "volume_Å3_per_atom": 21.27, "magnetic_order": "none", "formation_energy_with_spin_orbit_eV_per_atom": -0.879, "band_gap_with_spin_orbit_eV": 0.0, "states_at_fermi_level_with_spin_orbit_per_eV_per_atom": 0.54, "dimensions_of_bonding": 3, "is_polar": false, "nearest_neighbours_Å": {"Pt–Sn": 2.72, "Ca–Pt": 3.06, "La–Pt": 3.11}, "neighbours": {"Ca": "8 Pt at 3.06 Å and 6 Sn at 3.45 Å", "La": "8 Pt (6 at 3.11 and 2 at 3.14 Å) and 6 Sn at 3.62 Å", "Pt1": "3 Sn at 2.77 Å, 4 Pt (3 at 3.04 and 1 at 3.28 Å), 1 Ca at 3.06 Å and 3 La at 3.11 Å", "Pt2": "3 Sn at 2.72 Å, 4 Pt (3 at 3.04 and 1 at 3.11 Å), 3 Ca at 3.06 Å and 1 La at 3.14 Å", "Sn": "6 Pt (3 at 2.72 and 3 at 2.77 Å), 3 Ca at 3.45 Å and 3 La at 3.62 Å"}, "lowest_mixture_of_other_formulas": [{"formula": "LaPt2Sn2", "space_group": "P2_1/c", "share_of_atoms": 0.625, "formation_energy_eV_per_atom": -0.991, "structure_is_by_analogy": true}, {"formula": "CaPt2", "space_group": "Fd-3m", "share_of_atoms": 0.375, "formation_energy_eV_per_atom": -1.024, "structure_is_from": "the Materials Project"}], "energy_above_that_mixture_meV_per_atom": 87}, "notes_on_the_results": {"notes": ["The formation energy is relative to fcc Ca, double hcp La, fcc Pt and grey Sn.", "No lower state came from starting with parallel spins."]}, "run_times": {"relaxation_and_ground_state": ["The learned potential PET-MAD, first guess at the structure, which DFT may not use (8 atoms): 10 s on 4 vCPUs (AMD EPYC).", "Our DFT code, r²SCAN single point, 5 runs (8 atoms): from 12 s (256 k-points, light settings) to 25 s (726 k-points) on 4 vCPUs (AMD EPYC), summing to 85 s.", "Our DFT code, r²SCAN relaxation (8 atoms, 256 k-points, 6 steps): 32 s on 4 vCPUs (AMD EPYC).", "Our DFT code, r²SCAN single point with band energies (8 atoms, 405 k-points, bands at 114 k-points): 28 s on 4 vCPUs (AMD EPYC).", "Our DFT code, r²SCAN single point with density of states (8 atoms, 147 k-points, 1,176-point k-mesh for the density of states): 23 s on 4 vCPUs (AMD EPYC).", "Our DFT code, r²SCAN+SOC single point with density of states (8 atoms, 147 k-points, 1,176-point k-mesh for the density of states): 29 s on 16 vCPUs (AMD EPYC).", "Together these used 20 vCPU-minutes."]}}